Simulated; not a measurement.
{"formula": "Al2O3", "crystal": "Al2O3", "space_group": "R-3c", "property": "how much a point defect lowers the lattice thermal conductivity", "of": {"defect": "F between the atoms", "charge": -1, "unpaired_electrons": 0, "masses_amu": {"F": 19.0}, "1e20_per_cm3_as_percent_of_the_atoms": 0.085}, "series": ["Defects between the atoms in Al2O3, at a charge of −1, as scatterers of heat", "F between the atoms in Al2O3, at each charge, as a scatterer of heat", "F between the atoms in different crystals, at a charge of −1, as a scatterer of heat"], "method": {"programs": "VASP 6.6.1 for the forces, phono3py 4.13 for three-phonon scattering and the Boltzmann equation, FourPhonon 1.3 for four-phonon scattering, and our own scripts for the sum over the three lowest branches, isotope scattering (by Tamura's formula), relaxations, force constants and T-matrix", "steps": ["The defect's spin and starting structure were taken from a separate search of ours in VASP, among several structures. By that search's energies in r²SCAN, set against HSE06's band edges, this is its stable charge for Fermi levels from 2.61 to 8.11 eV above the valence-band top, in a gap of 8.11 eV.", "It was relaxed in r²SCAN in supercells of 80 and 160 sites, and from r²SCAN's structure in HSE06 and in PBEsol in 80, each at that method's own lattice constants, in a uniform background charge. Its distances and stretching constants are given for the large supercell in r²SCAN, and for the small one in the other two.", "In each of those, force constants were calculated for the guest and its first neighbours, and for any far-moved or spin-bearing atoms and their neighbours, by moves of ±0.02 Å, with symmetry used for equivalent atoms. In r²SCAN's small supercell that was done for the nearest 15 atoms, out to about the second neighbours, and every method takes the outer ones' part from there. HSE06 and PBEsol take the change from the small supercell to the large one from r²SCAN. Further out, to about 8 Å, the change in the force constants comes from the defect's strain and the pure crystal's third-order constants.", "Each phonon's rate of scattering is the T-matrix's, which holds to all orders for one defect in an endless crystal (after Mingo and others, 2010). It's averaged over the defect's orientations, multiplied by the concentration, and added to the phonon's other rates. A rate that is given for a frequency is a weighted mean over the phonons within about 12% of it, each scaled to it as the fourth power (or within about 20% and as the square, for the pure crystal's). So near a sharp resonance it can be far from the rate at that very frequency. Mass and bonds interfere, so their separate parts don't add up to the whole. A resonance here is a frequency at which one scattering channel's phase shift rises through an odd multiple of π/2, where that channel scatters as strongly as it can. It may be sharp or very broad, and is counted only if the shift goes on by at least 0.1π before it falls back. The shifts are found with the crystal's spectrum smoothed over about 0.2% of its highest frequency, so a resonance that needs a sharper feature of that spectrum, such as a flat band's edge, isn't counted. In 200 tests on coarser grids of frequencies and wavevectors, 96% gave the same result within 3%. In the others the lowest resonance moved by up to 60%, or was found on only one grid.", "The pure crystal was relaxed in each method, at 0 K and with no thermal expansion. HSE06's was relaxed in r²SCAN with the hybrid's change in the forces and stress added, as found in a supercell of 80 atoms.", "Its harmonic force constants come from moving each atom by ±0.02 Å, in r²SCAN in a supercell of 160 atoms. HSE06's and PBEsol's are those, plus the method's own difference from r²SCAN in 80 atoms. Each supercell has one k-point, away from Γ, and a cutoff of 420 eV. The dipoles' long-range part has VASP's Born charges in PBEsol, and the electronic permittivity in r²SCAN from our DFT code. It's multiplied by 1.01 in HSE06 and 0.92 in PBEsol, as fitted to their distant force constants.", "Its third- and fourth-order constants were fitted to the forces in small, randomly shaken supercells, in r²SCAN and in PBEsol. HSE06 has no fit of its own. It takes r²SCAN's, with the third order multiplied by 0.99, the ratio of the two methods' cubic forces in one shaken supercell.", "The conductivity is the lattice's alone, with three-phonon, four-phonon and natural isotope scattering, and is a mean over directions unless one is named. Relaxation times were summed over a mesh of 2,535 wavevectors, except in the three lowest branches, which our own script summed over 6,000 distinct ones that crowd towards Γ. There the three- and four-phonon rates are interpolated, with the three-phonon ones near Γ calculated on meshes two and four times as fine. For longer waves than were calculated, both are taken to fall as the square of the frequency. What the full solution of the Boltzmann equation adds to the relaxation times' result was taken from a mesh of 441 wavevectors, and the tunnelling between branches was added."], "known_error": "This method missed our pass mark against measurements at 300 K. For 11 impurities that give few free carriers, r²SCAN's added thermal resistivity is typically off by a factor of 1.6, either way, where the mark was 1.5. The worst three are off by 2.5 to 3, and the conductivity itself typically by 22%. Of 21 pairs of their samples that differ clearly, 15 are in the right order. A twelfth impurity gave no result. No oxide or interstitial is in that check. It's much worse for dopants that give free carriers. For five in Si, 3C-SiC and GaN, the measured added resistivity is typically four times r²SCAN's, and can be far more, probably because the carriers' own scattering is left out. So these values aren't those of a crystal with that many free carriers. The change in the force constants is cut off beyond the nearest atoms, in every method alike. Against r²SCAN's own forces for a frozen sound wave, on ten dopants, that put the bonds' part of the scattering off by about 10% in the middle of the acoustic band, and by a typical factor of 1.5 (2.7 at worst) at the lowest frequencies tested, either way. Against published calculations of 12 defects, r²SCAN's added resistivity is within 40% for nine. For three shallow dopants it's about two to four times smaller than theirs, which we haven't explained."}, "results": {"r²SCAN": {"mean_conductivity_at_300_K_without_free_carriers_W_per_m_K": {"pure": 38.8, "1e17 per cm³": 38.8, "1e18 per cm³": 38.7, "1e19 per cm³": 37.9, "1e20 per cm³": 32.4, "1e21 per cm³": 19.3}, "defects_per_cm3_that_lower_it_by": {"a tenth": 5.1e+19, "half": 9.8e+20}, "with_1e20_defects_per_cm3": {"fall_at_300_K_percent": 17, "added_thermal_resistivity_at_300_K_m_K_per_kW": 5.1, "conductivity_at_300_K_with_part_of_the_scattering_W_per_m_K": {"the change of the bonds alone, as if the guest had no mass": 33.7}, "other_conductivities_W_per_m_K": {"across c, at 300 K": {"pure": 38.9, "with_defects": 32.5}, "along c, at 300 K": {"pure": 38.7, "with_defects": 32.3}, "at 200 K": {"pure": 76.0, "with_defects": 56.8}, "at 400 K": {"pure": 26.5, "with_defects": 23.4}, "at 600 K": {"pure": 16.7, "with_defects": 15.5}, "with boundaries that limit free paths to 20 nm, at 300 K": {"pure": 13.3, "with_defects": 11.4}, "with boundaries that limit free paths to 100 nm, at 300 K": {"pure": 22.5, "with_defects": 18.3}, "with boundaries that limit free paths to 1000 nm, at 300 K": {"pure": 32.2, "with_defects": 26.2}}, "below_which_half_of_the_heat_is_carried_by_relaxation_times_at_300_K": {"frequency_THz": {"pure": 5.1}, "free_path_nm": {"pure": 53}}, "mean_scattering_rates_of_phonons_at_300_K_per_ns": {"2 THz": {"by_the_defects": 0.55, "by_their_bonds_alone": 0.5, "in_the_pure_crystal": 33}, "3 THz": {"by_the_defects": 2.9, "by_their_bonds_alone": 2.5, "in_the_pure_crystal": 75}, "4 THz": {"by_the_defects": 12, "by_their_bonds_alone": 7.9, "in_the_pure_crystal": 130}, "6 THz": {"by_the_defects": 140, "by_their_bonds_alone": 63, "in_the_pure_crystal": 260}, "8 THz": {"by_the_defects": 110, "by_their_bonds_alone": 130, "in_the_pure_crystal": 360}, "12 THz": {"by_the_defects": 150, "by_their_bonds_alone": 160, "in_the_pure_crystal": 350}}}, "lowest_resonance": {"frequency_THz": 5.4}, "the_guest's_neighbours": [{"to": "2 Al", "distance_Å": 1.79, "stretching_constant_eV_per_Å2": 7.3}, {"to": "6 O", "distance_Å": 2.18, "stretching_constant_eV_per_Å2": 9.7}], "principal_stiffnesses_against_moving_that_atom_alone_eV_per_Å2": {"F": [14.8, 14.8, 29.4]}}, "HSE06": {"mean_conductivity_at_300_K_without_free_carriers_W_per_m_K": {"pure": 36.7, "1e17 per cm³": 36.7, "1e18 per cm³": 36.6, "1e19 per cm³": 35.9, "1e20 per cm³": 30.8, "1e21 per cm³": 18.5}, "defects_per_cm3_that_lower_it_by": {"a tenth": 5.4e+19, "half": "over 1e21"}, "with_1e20_defects_per_cm3": {"fall_at_300_K_percent": 16, "added_thermal_resistivity_at_300_K_m_K_per_kW": 5.2, "conductivity_at_300_K_with_part_of_the_scattering_W_per_m_K": {"the change of the bonds alone, as if the guest had no mass": 32.0}, "other_conductivities_W_per_m_K": {"across c, at 300 K": {"pure": 36.7, "with_defects": 30.9}, "along c, at 300 K": {"pure": 36.6, "with_defects": 30.7}, "at 200 K": {"pure": 71.3, "with_defects": 53.7}, "at 400 K": {"pure": 25.2, "with_defects": 22.3}, "at 600 K": {"pure": 15.9, "with_defects": 14.8}, "with boundaries that limit free paths to 20 nm, at 300 K": {"pure": 12.9, "with_defects": 11.0}, "with boundaries that limit free paths to 100 nm, at 300 K": {"pure": 21.5, "with_defects": 17.6}, "with boundaries that limit free paths to 1000 nm, at 300 K": {"pure": 30.5, "with_defects": 25.0}}, "below_which_half_of_the_heat_is_carried_by_relaxation_times_at_300_K": {"frequency_THz": {"pure": 5.1}, "free_path_nm": {"pure": 51}}, "mean_scattering_rates_of_phonons_at_300_K_per_ns": {"2 THz": {"by_the_defects": 0.6, "by_their_bonds_alone": 0.55, "in_the_pure_crystal": 35}, "3 THz": {"by_the_defects": 3.2, "by_their_bonds_alone": 2.7, "in_the_pure_crystal": 80}, "4 THz": {"by_the_defects": 13, "by_their_bonds_alone": 8.5, "in_the_pure_crystal": 140}, "6 THz": {"by_the_defects": 130, "by_their_bonds_alone": 71, "in_the_pure_crystal": 280}, "8 THz": {"by_the_defects": 110, "by_their_bonds_alone": 130, "in_the_pure_crystal": 380}, "12 THz": {"by_the_defects": 150, "by_their_bonds_alone": 160, "in_the_pure_crystal": 380}}}, "lowest_resonance": {"frequency_THz": 5.4}, "the_guest's_neighbours": [{"to": "2 Al", "distance_Å": 1.8, "stretching_constant_eV_per_Å2": 6.8}, {"to": "6 O", "distance_Å": 2.18, "stretching_constant_eV_per_Å2": 9.7}], "principal_stiffnesses_against_moving_that_atom_alone_eV_per_Å2": {"F": [14.6, 14.6, 28.7]}}, "PBEsol": {"mean_conductivity_at_300_K_without_free_carriers_W_per_m_K": {"pure": 35.9, "1e17 per cm³": 35.9, "1e18 per cm³": 35.8, "1e19 per cm³": 35.1, "1e20 per cm³": 30.2, "1e21 per cm³": 18.1}, "defects_per_cm3_that_lower_it_by": {"a tenth": 5.4e+19, "half": "over 1e21"}, "with_1e20_defects_per_cm3": {"fall_at_300_K_percent": 16, "added_thermal_resistivity_at_300_K_m_K_per_kW": 5.3, "conductivity_at_300_K_with_part_of_the_scattering_W_per_m_K": {"the change of the bonds alone, as if the guest had no mass": 31.3}, "other_conductivities_W_per_m_K": {"across c, at 300 K": {"pure": 36.1, "with_defects": 30.4}, "along c, at 300 K": {"pure": 35.5, "with_defects": 29.8}, "at 200 K": {"pure": 69.5, "with_defects": 52.4}, "at 400 K": {"pure": 24.7, "with_defects": 21.8}, "at 600 K": {"pure": 15.6, "with_defects": 14.5}, "with boundaries that limit free paths to 20 nm, at 300 K": {"pure": 12.7, "with_defects": 10.9}, "with boundaries that limit free paths to 100 nm, at 300 K": {"pure": 21.2, "with_defects": 17.3}, "with boundaries that limit free paths to 1000 nm, at 300 K": {"pure": 29.9, "with_defects": 24.5}}, "below_which_half_of_the_heat_is_carried_by_relaxation_times_at_300_K": {"frequency_THz": {"pure": 5.0}, "free_path_nm": {"pure": 49}}, "mean_scattering_rates_of_phonons_at_300_K_per_ns": {"2 THz": {"by_the_defects": 0.59, "by_their_bonds_alone": 0.53, "in_the_pure_crystal": 36}, "3 THz": {"by_the_defects": 3.2, "by_their_bonds_alone": 2.7, "in_the_pure_crystal": 81}, "4 THz": {"by_the_defects": 15, "by_their_bonds_alone": 8.5, "in_the_pure_crystal": 140}, "6 THz": {"by_the_defects": 93, "by_their_bonds_alone": 82, "in_the_pure_crystal": 280}, "8 THz": {"by_the_defects": 110, "by_their_bonds_alone": 120, "in_the_pure_crystal": 360}, "12 THz": {"by_the_defects": 150, "by_their_bonds_alone": 160, "in_the_pure_crystal": 380}}}, "lowest_resonance": {"frequency_THz": 5.1}, "the_guest's_neighbours": [{"to": "2 Al", "distance_Å": 1.81, "stretching_constant_eV_per_Å2": 6.7}, {"to": "6 O", "distance_Å": 2.19, "stretching_constant_eV_per_Å2": 8.9}], "principal_stiffnesses_against_moving_that_atom_alone_eV_per_Å2": {"F": [13.3, 13.3, 27.5]}}}, "agreement": "At 300 K, 1e20 of these defects per cm³ lower the mean conductivity by 17% in r²SCAN, 16% in HSE06 and 16% in PBEsol. So the methods agree closely on the added resistivity, whose largest value is 1.04 times the smallest. The lowest resonance is at 5.4 THz in r²SCAN, 5.4 THz in HSE06 and 5.1 THz in PBEsol.", "structure": {"host": {"cell_in_Å": {"r²SCAN": {"a": 4.754, "c": 12.98}, "HSE06": {"a": 4.751, "c": 12.973}, "PBEsol": {"a": 4.773, "c": 13.008}}, "sites_in_r²SCAN": [["Al", "12c", 0.0, 0.0, 0.1482], ["O", "18e", 0.3063, 0.0, 0.25]], "starting_structure": "a measured one from the Crystallography Open Database"}, "the_guest's_place_in_r²SCAN_as_fractions_of_the_cell": [0.0, 0.0, 0.0], "nearby_atoms_in_r²SCAN_in_Å_from_the_guest_with_x_along_a_and_y_in_the_plane_of_a_and_b": [["F", 0.0, 0.0, 0.0], ["Al", 0.0, 0.0, 1.79], ["Al", 0.0, 0.0, -1.79], ["O", 1.0, 1.54, 1.19], ["O", 1.83, -0.09, -1.19], ["O", -1.83, 0.09, 1.19], ["O", 0.83, -1.63, 1.19], ["O", -1.0, -1.54, -1.19], ["O", -0.83, 1.63, -1.19], ["Al", 0.0, -2.78, -0.23], ["Al", -2.41, -1.38, 0.23], ["Al", 2.41, 1.39, -0.23], ["Al", 0.0, 2.78, 0.23], ["Al", -2.4, 1.39, -0.23], ["Al", 2.4, -1.39, 0.23]]}, "notes": {"on all the methods": ["These values are for this defect alone, spread at random, with no clusters or precipitates. The higher concentrations may be far more than the crystal can dissolve.", "A charged defect comes with free carriers or with other defects that balance its charge, and their own scattering is left out, as is any heat that carriers conduct. For a shallow dopant, the free carriers can scatter more than the dopant does.", "The charge's pull on the ions is included only within the supercell. In 16 tests in r²SCAN, carrying it on to 11 Å by Coulomb's law typically raised the added resistivity by about 10% (from −4 to +21%), so it's probably a little low here, unless other charges screen that pull. The rates at the lowest frequencies typically rose by half, and at most nearly threefold, while some others fell. In 56 more tests it moved the lowest resonance by over 10% in about a tenth, and at most by a factor of two.", "Spin–orbit coupling is left out.", "In r²SCAN, the added resistivity at 1e20 per cm³ changes by 0.3% without the finest mesh of wavevectors, by relaxation times, and by 0.21% if the second neighbours' own force constants come from the strain alone.", "One of the pure crystal's shear moduli can be found from its long waves in two ways, which elasticity requires to agree. As speeds of sound, they differ by 7% in r²SCAN, probably from errors in the supercell's most distant force constants. ", "The pure crystal's own force constants and scattering rates were calculated once beforehand, in 304 core-hours, which the runs below leave out.", "VASP prints its BRMIX warning once in a charged cell's first, rough run, since that starts from neutral atoms' density. That one is harmless."]}, "run_times": ["r²SCAN relaxation in VASP, 2 runs (81 to 161 atoms): 257 to 687 s each on 16 vCPUs (AMD EPYC).", "r²SCAN force constants in VASP, 3 runs (81 to 161 atoms): 951 to 1,582 s each on 16 vCPUs (AMD EPYC, Intel Xeon).", "the change in the force constants, and the supercell's stability, 4 runs: 1 to 2 s each on 4 vCPUs (AMD EPYC).", "the T-matrix, and the Boltzmann equation in phono3py, 3 runs: 174 to 246 s each on 16 vCPUs (AMD EPYC, Intel Xeon).", "the scattering's phase shifts, for any resonances, 3 runs: 71 to 78 s each on 16 vCPUs (Intel Xeon).", "HSE06 relaxation in VASP (81 atoms): 602 s on 16 vCPUs (AMD EPYC).", "HSE06 force constants in VASP (81 atoms): 3,850 s on 16 vCPUs (AMD EPYC).", "PBEsol relaxation in VASP (81 atoms): 104 s on 16 vCPUs (AMD EPYC).", "PBEsol force constants in VASP (81 atoms): 334 s on 16 vCPUs (AMD EPYC)."]}